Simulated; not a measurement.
{"formula": "BaNiO3", "space_group": "P6_3/mmc", "property": "barrier to an ion's migration", "of": {"ion": "Ba", "charge": 2, "mechanism": "interstitial", "path": "the easiest"}, "method": {"name": "r²SCAN+U (U = 2.4 eV on Ni) in a supercell, on paths from nudged elastic bands in the learned potential PET-MAD", "program": "The DFT code, with UPET 0.3.1 and ASE 3.30 for the paths", "known_error": "For insulators' own interstitials we have compared only four barriers with measurements, and plain r²SCAN was 0.2 to 0.4 eV too low for F in three fluorites, and 0.06 for Ag in AgBr; the highest of those barriers is about 1.0 eV."}, "notes": ["The barrier is the least energy, above the lowest form of one isolated interstitial, at which the hops that were found join into an endless path. The energy to make the interstitial, its binding to other defects, and zero-point motion are left out.", "The supercell has 60 atoms and repeats every 9.6 Å, with the crystal's lattice held. The interstitial is made by adding Ba²⁺, against a uniform background charge, so no polaron goes with it.", "The potential's own values and the hops' lengths come from structures that the learned potential PET-MAD relaxed and DFT didn't. The potential was trained on r²SCAN, and has no notion of charge.", "Within one search, any second potential only recalculates the energies, with no atom moved, and its figures aren't given here.", "The search follows a limited number of forms and hops, and can miss a lower path.", "Fixed settings of the search for hops, unless a run says otherwise: BFGS relaxes the defect's forms to 0.015 eV/Å or for 150 steps, whichever comes first. A band starts with 5 to 9 images between its ends, and has springs of 1 eV/Å² and the improved tangent. FIRE moves it to 0.3 eV/Å or for 25 steps, and then, with its top image climbing and looser limits for the others, to 0.04 eV/Å or for 80 steps. A band that passes a resting place is split there. A top image that hasn't settled is then moved on its own, by BFGS. A hop is given up if its ends relax to other places, if over 0.12 eV/Å is left on its top image, or if an atom jumps over 2.2 Å between images. In a larger cell BFGS relaxes each form and saddle to 0.01 eV/Å or for 110 steps, with a saddle kept from moving along its band. Any band still running 120 minutes into the search is stopped, and so is any relaxation at 180 minutes.", "Fixed settings of DFT's correction of a hop: it takes up to 10 quasi-Newton steps, which start from the potential's force constants and move no atom over 0.2 Å. They end once the next is predicted to change the energy by under 0.02 eV, or 0.06 after the last that is allowed, and that change is added. A saddle whose first forces reach 0.15 eV/Å (rms) is also tested by a step off it.", "The remaining notes are on the crystal's structure and ground state.", "In a compound of low-spin Fe, Co or Ni without moments, the gap in r²SCAN+U can be too wide as well as too narrow."], "caution": "Some of these results are doubtful; see the notes after them.", "structure": {"cell": {"a": 5.65, "c": 4.779}, "sites": [["Ba", "2c", "1/3", "2/3", 0.25], ["Ni", "2a", 0, 0, 0], ["O", "6h", 0.8531, 0.7062, 0.25]], "relaxed_in": "r²SCAN+U (U = 2.4 eV on Ni)", "starting_structure": "a calculated one from the Materials Project"}, "values": {"barrier_eV": 1.27, "path_crosses_the_crystal": "along c", "hops_calculated_in_DFT": [{"between": "two like forms of the interstitial", "atoms_move_by_Å": [2.24, 1.45, 1.33], "saddle_above_the_lowest_form_eV": 1.27}, {"between": "two like forms of the interstitial", "atoms_move_by_Å": [2.68, 1.45, 1.33], "saddle_above_the_lowest_form_eV": 1.31}], "neighbours_of_the_ion_that_moves_farthest": {"at_the_limiting_saddle": "3 O at 2.18 Å and 5 Ba at 3.04 to 3.39 Å", "nearest_other_atom_there": "O at 3.30 Å", "nearest_O_there_had_they_not_moved": "1.77 to 1.88 Å"}, "by_the_learned_potential_alone": {"barrier_without_size_correction_eV": null, "energies_along_the_limiting_hop_without_size_correction_eV": [0.0, 0.12, 0.67, 1.22, 0.62, 0.07, 0.0], "limiting_hop_bows_by_Å": 0.1}}, "ground_state": {"method": "r²SCAN+U", "program": "dft", "energy_above_hull_meV_per_atom": 0, "magnetic_order": "none"}, "notes_on_the_results": {"notes": ["As the potential relaxes it in this supercell, without DFT, the interstitial is a pair of Ba atoms 2.78 Å apart, in place of one on a site of Ba.", "The barrier isn't corrected for the strain between the defect and its periodic copies, which is often worth 0.1 eV. The potential's correction, from a cell of 180 atoms (13.7 Å), wasn't applied, since its energies, on structures that it relaxed and DFT didn't, shift there against each other by up to 0.94 eV, which is more than strain would explain, so the cell's size may matter more than usual. By a sum over point charges, the charge's interaction with its copies makes the barrier too low by about 0.6 eV divided by the static permittivity, which wasn't calculated.", "On the potential's interstitial and saddle, r²SCAN+U found forces of 0.24 eV/Å (rms). Relaxing them in r²SCAN+U moved atoms by up to 0.07 Å. That took 1 step for the interstitial and 1 step for the saddle.", "Joining hops into one network in all three directions takes 1.31 eV, by a calculation that rests partly on structures which only the potential relaxed.", "The potential's own barrier has no value, since the top of a hop that may decide the barrier changes from 1.38 to 0.44 eV between supercells of 60 and 180 atoms. Taken as they stand, its energies give 1.22 eV in this supercell.", "The remaining notes are on the crystal's structure and ground state.", "The crystal's relaxation began in space group P6_3mc with 10 atoms in the primitive cell, and ended within 0.03 Å of the higher symmetry of space group P6_3/mmc."]}, "run_times": {"this_property": ["The learned potential PET-MAD, relaxations and nudged elastic bands for an interstitial's hops (61 atoms, at least 2 paths, minima and saddles relaxed again with 181 atoms): 4.3 min on 16 vCPUs (AMD EPYC).", "The learned potential PET-MAD, finite-difference Hessian to precondition DFT's steps, 3 runs (61 atoms): 55 to 58 s each on 4 vCPUs (AMD EPYC), summing to 2.8 min.", "r²SCAN+U single point, 8 runs (61 atoms, 1 k-point, charged cell): 30 to 35 s each on 4 vCPUs (AMD EPYC), summing to 4.3 min.", "Together these used 97 vCPU-minutes."]}}